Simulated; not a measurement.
{"film": "amorphous In–Ga–Zn oxide (In:Ga:Zn = 2:2:1)", "defect": "one added H", "series": "Added H atoms in amorphous In–Ga–Zn oxide (In:Ga:Zn = 2:2:1), from site to site", "method": "Plane-wave PAW DFT in our DFT code, at the one k-point (¼, ¼, ¼) and at the film's own fixed lattice. r²SCAN found the structures, with the middle of a smooth cutoff at 330 eV in the searches and then at 540 eV. HSE06, DD-PBE0 and HISS are single points at those structures, at 510 eV. DD-PBE0 has 1/ε∞ = 0.278 of exact exchange, by the film's calculated ε∞, and HISS is a double range-separated hybrid. An even number of electrons was relaxed without spin, and then tested for a lower magnetic state in r²SCAN, but in the hybrids only at saddles with a narrow gap. \"HSE06, relaxed\" is no single point, but has each structure converged again in HSE06. At each charge DFT relaxed starting structures about the site, and for a full shell that stayed there a learned potential proposed more. The lowest form at the site was taken, which needn't be the lowest in the cell. Where hops were searched, it then settled, step by step, into any lower minimum that it reaches with its electrons kept, either over less than 0.2 eV or, if that minimum is no hop away, by a way no higher than its lowest hop. Values are for the settled form unless they say otherwise. H was searched throughout one sphere, of radius 3.5 Å about an O, so its forms lie at different places. At +1 it's a hydroxyl. At −1 it was searched as H⁻ on metal, and separately as a hydroxyl beside two electrons that metals trap within 4.2 Å of the H, and a level takes the lower of those in each method unless it says otherwise. That second search mostly began by drawing two metals together as the O between them made way. It had no learned potential, hops or settling, so how fast its form arises is unknown, and charge 0 wasn't started from it. A formation energy has the Fermi level at the conduction edge, counts O from ½O₂ and H from ½H₂ at rest, and has Kumagai and Oba's correction for a charge's images. A level (q/q′) is the Fermi level at which those charges tie. Levels are counted from the same method's conduction edge in the perfect cell, with its atoms at rest, so a negative one is in the gap and a positive one in the band. That edge is at Γ, from a 2×2×2 mesh. Electrons that spread over more than a quarter of the atoms are the band's, and give no value. Atoms' shares and charges, lengths and harmonic wavenumbers are r²SCAN's. A free energy adds the ideal gas and three modes for each atom that comes or goes, and no other change in the film's vibrations or edges. To see whether the glass itself had relaxed, each full shell's form was undone, with any missing O put back in the best of up to 25 holes. A form one hop away wasn't, and may include such a gain. It's the end of one of the lowest few hops, and others may end lower. In, Ga and Zn count as bonded to O within 2.65, 2.35 and 2.5 Å, and to H within 2.45, 2.2 and 2.25. A bond to O is broken or made if it passes that by 0.15 Å on both sides. Coordinates are in Å from the O, the vacant site, the H or the middle of two H.", "film's_making": "The film is modelled by 8 cubic, periodic and stoichiometric cells of 168 atoms, with no surface and no hydrogen of their own. A learned potential cooled each from a melt, at 10 K/ps from 1,900 to 700 K, at no pressure. r²SCAN relaxed the cells to zero pressure, though a cube keeps a shear stress of about 1 GPa, and aged them: it put a vacancy (neutral, and +2) or a proton at each O, or a hydride beside each metal atom, relaxed, undid that and relaxed again, and kept any form that was over 0.04 eV lower with no O–O or metal–metal bond. A wider search can still find lower ones. A sputtered or ALD film isn't made so, and its structure may differ.", "known_errors": "At 34 sites r²SCAN's search was repeated with twice the effort and another seed. Of their 60 forms, 49 kept their energy within 0.05 eV. Seven came out lower, by up to 0.4 eV (about 30% of r²SCAN's gap), and four higher, by up to 0.75. Forms in five compositions were relaxed again in cells eight times as large, in r²SCAN at the lower cutoff and with no new search. Some bare vacancies then gave their electrons to the band, and fell by 0.4 to 1.5 eV (30% of r²SCAN's gap or more), so the small cell can hold forms that a film wouldn't. They were all three neutral ones whose filled level lay within 0.3 eV of the conduction edge, three of 13 from there to 0.7, and seven of nine at +1 within 0.6, but none of 13 deeper forms. With electrons kept at the defect, 39 levels moved by 0.05 eV (root mean square; 4% of that gap), and 81 formation energies by 0.06, but 20 others, in which more than five atoms move over 0.5 Å, by 0.18 (15%). At the same structures, 16 r²SCAN levels differed in VASP by 0.04 eV, and 40 formation energies by 0.07 (root mean squares; 3 and 5% of the gap). From each method's conduction edge, 29 levels lay on average 0.57 eV higher in r²SCAN than in the RPA with G₀W₀'s edge, and 0.40 higher in HSE06 (19 and 14% of G₀W₀'s gap). DD-PBE0's and HISS's differed from the RPA's by 2 and 5% of it (root mean squares), though their gaps are 17% wider. Those tests were made before the hydroxyl was searched at −1. With about twice the starts its energy stayed within 0.05 eV at 17 of 24 sites, fell at six, by up to 0.3 eV (about 25% of r²SCAN's gap), and rose at one, by 0.4. A site then also starts from the whole cell's other minima, which lowered about one in eight, by a median of 0.3 eV and up to 1.2. Others may be missed by as much. In cells eight times as large, 20 forms with two electrons trapped beside one H were relaxed again too. Five of the nine whose filled level lay over r²SCAN's conduction edge or within 0.3 eV of it gave them to the band, but none of 11 deeper ones. With their electrons kept, their levels moved by 0.05 eV (root mean square; 3% of r²SCAN's gap). With the hydroxyl, 13 r²SCAN levels differed in VASP by 0.02 eV (2% of the gap), and 11 lay on average 0.57 eV over the RPA's, HSE06's 0.36 over, DD-PBE0's 0.04 under and HISS's 0.06 over (19, 12, 1 and 2% of G₀W₀'s gap). The correction for images puts its whole charge at the H, which by a model of two point charges lowers its level by about 0.02 eV.", "lab_check": "We found no measured thermodynamic level or formation energy of this defect in an amorphous film, so those and their trends with composition are unchecked. r²SCAN and HSE06 make H a shallow donor in crystalline ZnO, In₂O₃ and β-Ga₂O₃, as H or muonium is observed to be, while DD-PBE0 and HISS put its (+1/−1) level 0.3 eV under β-Ga₂O₃'s conduction edge. In dense amorphous InGaZnO₄ each method makes the lowest H⁺ stabler than the lowest H⁻ up to the conduction edge, in all eight cells, and in HSE06 no neutral atom was stable at any of 58 sites, as measured carriers and muons imply. A hydroxyl beside two trapped electrons, which was searched after that check, is stabler than the cell's lowest H⁺ at the edge in one of them in DD-PBE0 and HISS, and in none in r²SCAN or HSE06. With no bar set, H⁻'s filled level there (at the 50 or so sites where it stood out from the valence band) was on average 27% shallower in HSE06 than a measured state that grows with H but may be OH's, and 3 to 6% deeper in HISS and DD-PBE0. Five of hydrogen's harmonic wavenumbers in crystalline ZnO and In₂O₃ were 5.3% from measured ones in r²SCAN (root mean square, with the stretches' anharmonicity taken out), which just misses our bar of 5%. HSE06's gap of amorphous InGaZnO₄ is 21% under measured ones, and DD-PBE0's and HISS's are 8 to 9% over.", "cell": {"atoms": "In28 Ga28 Zn14 O98", "side_Å": 12.82, "film's_density_g/cm³": 5.88}, "site": "cell 5, site 84, an O that was chosen at random, apart from its cell's others", "cell's_gap_eV": {"r²SCAN": 1.34, "HSE06": 2.47, "DD-PBE0": 3.44, "HISS": 3.39, "HSE06, relaxed": 2.51}, "calculated_static_permittivity_in_the_correction": 12.5, "charges": [{"charge": "+1", "starting_structures": "60, of which 7 went to another place or bonding", "hydrogen_is": "a hydroxyl", "hydrogen": [{"nearest_O_Å": 0.99, "next_O_Å": 1.69, "between_those_O_Å": 2.67, "nearest_O's_metals": "Ga at 1.97 Å (5 O), Ga at 1.99 Å (5 O), Zn at 2.37 Å (5 O)", "Bader_charge_e": 0.61}], "from_the_chosen_site_Å": 1.79, "film's_change": {"furthest_move": "O by 0.27 Å"}, "atoms_within_3.5_Å_xyz": "H 0.00 0.00 0.00; O -0.03 0.14 0.98; O -0.23 -0.35 -1.64; Ga 1.90 0.27 1.33; Ga -1.36 -1.76 -1.13; Ga -0.22 -1.54 2.02; In -1.66 1.38 -1.47; O 2.59 -0.33 -0.22; O -0.66 -2.55 0.39; O -2.68 -0.48 -0.87; O 1.87 2.17 0.68; O -1.75 2.33 0.51; O 0.39 2.39 -1.75; Zn -1.85 1.15 2.10; O 1.60 -1.24 2.44; Ga 0.76 -0.21 -3.16; In 2.74 1.60 -1.17; In 0.08 3.40 0.18; O -1.42 -0.64 3.12", "H's_wavenumbers_cm⁻¹": [3200, 1117, 1007], "formation_energy_eV": {"r²SCAN": -0.83, "HSE06": -0.71, "DD-PBE0": -0.32, "HISS": -0.41, "HSE06, relaxed": -0.67}, "of_which_the_images'_correction_in_r²SCAN_eV": 0.12, "to_add_for_a_free_energy_eV": {"for its H, against 0.05 bar of H₂": {"100 °C": 0.45, "250 °C": 0.57}}}, {"charge": "0", "searched_without": "any start from the hydroxyl beside trapped electrons, which with one electron may be a form too, and the lowest", "starting_structures": "2, of which 2 gave electrons to the conduction band", "no_form": "r²SCAN found none here, and the hybrids weren't tried."}, {"charge": "−1", "searched_as": "H⁻ on metal", "starting_structures": "45, of which 9 went to another place or bonding and 9 gave electrons to the conduction band", "hydrogen_is": "H on metal", "hydrogen": [{"nearest_O_Å": 2.234, "its_metals": "Zn at 1.76 Å (5 O), In at 1.83 Å (5 O)", "Bader_charge_e": -0.44}], "from_the_chosen_site_Å": 2.7, "film's_change": {"furthest_move": "O by 0.40 Å", "bonds_made": "1 In–O"}, "atoms_within_3.5_Å_xyz": "H 0.00 0.00 0.00; Zn -1.33 -1.15 0.03; In 0.30 1.10 -1.44; O 0.29 -1.80 1.29; O -1.79 0.23 -1.59; Ga 0.83 -0.39 2.32; O 2.31 0.09 -1.23; O 1.90 0.97 1.67; O 0.22 2.72 -0.15; O -0.53 0.87 2.61; O -0.53 -2.36 -1.75; Ga 2.91 1.09 0.18; O -2.62 -0.98 1.57; O 0.53 -0.32 -3.15; In 1.42 -1.98 -2.12; In 0.53 2.67 1.97", "H's_wavenumbers_cm⁻¹": [1594, 1114, 554], "highest_filled_Kohn–Sham_level_with_over_8%_on_H,_where_near_or_over_the_valence_edge_eV": {"r²SCAN": -0.62, "HSE06": -1.45, "DD-PBE0": -2.37, "HISS": -2.21, "HSE06, relaxed": -1.55}, "formation_energy_eV": {"r²SCAN": 2.0, "HSE06": 1.86, "DD-PBE0": 1.44, "HISS": 1.48, "HSE06, relaxed": 1.81}, "of_which_the_images'_correction_in_r²SCAN_eV": 0.12, "a_lower_form_one_hop_away": {"hop": "H moves among the metals", "barrier_in_r²SCAN_eV": 0.42, "formation_energy_eV": {"r²SCAN": 1.81, "HSE06": 1.71, "DD-PBE0": 1.3, "HISS": 1.41, "HSE06, relaxed": 1.65}}, "to_add_for_a_free_energy_eV": {"for its H, against 0.05 bar of H₂": {"100 °C": 0.32, "250 °C": 0.44}}}, {"charge": "−1", "searched_as": "a hydroxyl beside two trapped electrons", "starting_structures": "91, of which 54 gave electrons to the conduction band, 14 went to another place or bonding and 3 trapped their charge elsewhere in the film", "hydrogen_is": "a hydroxyl", "hydrogen": [{"nearest_O_Å": 1.044, "next_O_Å": 1.34, "between_those_O_Å": 2.36, "nearest_O's_metals": "Zn at 1.93 Å (4 O), In at 2.13 Å (6 O), In at 2.29 Å (5 O)", "Bader_charge_e": 0.64}], "trapped_electrons": {"of_the_highest_filled_level": "Ga with 3 O has 22% (and gains 0.68 e), In with 5 O has 16% (and gains 0.44 e)", "closest_of_those_metals": "Ga–In at 2.64 Å, against 3.37 in the perfect film"}, "from_the_chosen_site_Å": 2.94, "film's_change": {"furthest_move": "O by 2.19 Å", "move_over_0.5_Å": "4 O, 2 In and 1 Ga", "bonds_broken": "3 In–O, 3 Ga–O and 1 Zn–O", "bonds_made": "2 In–O"}, "atoms_within_3.5_Å_xyz": "H 0.00 0.00 0.00; O -0.36 0.34 -0.92; O 0.14 -0.61 1.19; Zn -2.24 0.26 -0.49; Ga 0.51 0.87 2.16; Ga 0.60 -2.26 0.65; In 0.50 -1.10 -2.48; In -0.01 2.24 -1.82; O 1.96 1.50 -1.57; O 1.47 2.21 1.34; O 1.73 -2.37 -0.83; O -0.95 2.04 2.21; O -3.13 0.22 1.22; Ga -1.45 -2.64 -1.58; O -0.88 -3.28 0.21; O -2.93 -1.62 -0.84; O -2.34 1.65 -1.95; Ga 2.52 2.41 -0.12", "H's_wavenumbers_cm⁻¹": [2250, 1306, 1051], "trapped_electrons'_Kohn–Sham_level_eV": {"r²SCAN": -0.3, "HSE06": -0.88, "DD-PBE0": -1.74, "HISS": -1.43, "HSE06, relaxed": -1.03}, "formation_energy_eV": {"r²SCAN": 1.95, "HSE06": 1.69, "DD-PBE0": 1.28, "HISS": 1.3, "HSE06, relaxed": 1.64}, "of_which_the_images'_correction_in_r²SCAN_eV": 0.13, "relaxed_at_+1,_in_r²SCAN_at_the_lower_cutoff": {"over_the_form_given_at_+1_eV": 2.17, "film's_furthest_atom_from_its_first_place_Å": 1.86}}], "level_(+1/−1)_from_the_conduction_edge_eV": {"r²SCAN": 1.39, "HSE06": 1.2, "DD-PBE0": 0.8, "HISS": 0.86, "HSE06, relaxed": 1.15}, "that_level_with_each_form_at_−1_eV": {"searched as H⁻ on metal": {"r²SCAN": 1.41, "HSE06": 1.29, "DD-PBE0": 0.88, "HISS": 0.94, "HSE06, relaxed": 1.24}, "searched as a hydroxyl beside two trapped electrons": {"r²SCAN": 1.39, "HSE06": 1.2, "DD-PBE0": 0.8, "HISS": 0.86, "HSE06, relaxed": 1.15}}, "that_level_with_the_lower_forms_one_hop_away_eV": {"r²SCAN": 1.32, "HSE06": 1.2, "DD-PBE0": 0.8, "HISS": 0.86, "HSE06, relaxed": 1.15}, "stable_charge_at_the_conduction_edge,_before_any_hop": {"r²SCAN": "+1", "HSE06": "+1", "DD-PBE0": "+1", "HISS": "+1", "HSE06, relaxed": "+1"}, "those_methods_agree_on_it": true, "notes": ["In the second form at −1, in r²SCAN, the highest filled level lies over the conduction edge or within 0.3 eV of it, so in a larger cell the band may take its electrons."], "note_on_the_runs": "A run of rough relaxations has up to four, with the time of all and the steps of the longest.", "run_times": ["rough r²SCAN relaxations of a search, in our DFT code, 33 runs (168 to 169 atoms): 48 to 527 s each on 8 vCPUs (AMD EPYC).", "relaxations with a learned potential, and not DFT, 2 runs (169 atoms): 8 s each on one shared H100.", "r²SCAN relaxation and single point, in our DFT code, 4 runs (168 to 169 atoms): 196 to 595 s each on 8 vCPUs (AMD EPYC, Intel Xeon).", "single points in HSE06, DD-PBE0, HISS, with the search for lower states, in our DFT code, 3 runs (168 to 169 atoms): 37 to 43 s each on one H200.", "HSE06 relaxation and single point, in our DFT code, 3 runs (168 to 169 atoms): 19 to 24 s each on one H200.", "r²SCAN force constants by finite differences, in our DFT code, 3 runs (169 atoms): 222 to 909 s each on 8 vCPUs (AMD EPYC, Intel Xeon).", "the molecule H₂ in each method, in our DFT code (2 atoms): 50 s on one H200.", "rough r²SCAN relaxations of a search, in our DFT code, 26 runs (168 to 169 atoms): 143 to 2,817 s each on 4 vCPUs (AMD EPYC, Intel Xeon).", "single points in HSE06, DD-PBE0, HISS, with the search for lower states, in our DFT code (169 atoms): 46 s on one H100.", "HSE06 relaxation and single point, in our DFT code (169 atoms): 24 s on one H100.", "single points in r²SCAN, HSE06, DD-PBE0, HISS, with the search for lower states, in our DFT code (168 atoms): 125 s on one H200.", "single points in HSE06, with the search for lower states, in our DFT code (168 atoms): 35 s on one H200."]}